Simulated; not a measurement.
{"formula": "RbKHgCl4", "space_group": "P2_1/m", "property": "orbital make-up of the electronic states", "method": {"name": "r²SCAN+rVV10, with Löwdin's projections of the states", "program": "our DFT code", "known_error": "In our tests on 61 crystals, our DFT code and VASP agreed within 0.05 eV on a centre and 1 point on a share nine times in ten, but another choice of orbitals often changes a share by 10 to 60% of itself, and typically moves a centre by 0.1 eV, or by 0.3 for an early metal's d and 0.7 for a metal's p."}, "notes": ["Our DFT code projects the states on free atoms' orbitals, made orthogonal by Löwdin's method, and our own script averages over energy, so counts and shares are approximate.", "A shell's centre is the mean energy of the middle 80% of its filled states, over all its element's atoms, and its marks are the means around their 10% and 90% points. Its count includes its share of the bonds, so a formally empty shell has one too.", "Energies are from the valence-band top, and states are counted down to −17 eV. A shell may have gaps between its marks, so its centre is a mean and needn't be a level. Weight in a distant band can pull a mark far out, and the centre too.", "The shares of the highest filled and the lowest empty state are means over any states that are degenerate with them. Those within 0.3 eV can differ, since a flatter band nearby can outweigh that state.", "These states are calculated without spin–orbit coupling, which would split Hg 5d and Rb 4p.", "The remaining notes are on the crystal's structure and ground state.", "The gap of a halide in r²SCAN+rVV10 is typically 25 to 35% too narrow, by our tests."], "caution": "Some of these results are doubtful; see the notes after them.", "values": {"filled_shells": {"Rb 4p": {"electrons_per_atom": 6.0, "centre_eV": -8.82, "lower_mark_eV": -8.9, "upper_mark_eV": -8.8}, "K 3p": {"electrons_per_atom": 6.0, "centre_eV": -11.56, "lower_mark_eV": -11.6, "upper_mark_eV": -11.5}, "Hg 5d": {"electrons_per_atom": 10.0, "centre_eV": -5.28, "lower_mark_eV": -5.4, "upper_mark_eV": -3.2}, "Cl 3p": {"electrons_per_atom": 5.7, "centre_eV": -1.24, "lower_mark_eV": -3.2, "upper_mark_eV": -0.5}}, "shares_within_0.3_eV_of_the_valence_band_top_percent": {"Cl 3p": 90, "Hg 5d": 8, "the rest": 1}, "shares_within_0.3_eV_of_the_conduction_band_bottom_percent": {"Cl 3p": 29, "the rest": 71}, "shares_of_the_highest_filled_state_percent": {"Cl 3p": 92, "Hg 5d": 7, "the rest": 1}, "shares_of_the_lowest_empty_state_percent": {"Cl 3p": 25, "the rest": 74}}, "structure": {"cell": {"a": 7.284, "b": 7.045, "c": 8.851, "beta": 107.7}, "sites": [["Rb", "2e", 0.2449, 0.25, 0.0556], ["K", "2e", 0.2228, 0.25, 0.5602], ["Hg", "2e", 0.7572, 0.25, 0.6821], ["Cl", "2e", 0.5547, 0.25, 0.4016], ["Cl", "2e", 0.5774, 0.25, 0.8795], ["Cl", "4f", -0.007, 0.0112, 0.2576]], "relaxed_in": "r²SCAN+rVV10", "starting_structure": "a calculated one from the Alexandria database"}, "ground_state": {"method": "r²SCAN+rVV10", "program": "our DFT code", "energy_above_hull_meV_per_atom": 42, "magnetic_order": "none"}, "notes_on_the_results": {"notes": ["The highest energy at which Rb 4p holds most of the states is −8.76 eV, and the next band begins 3.25 eV above that. The highest energy at which K 3p holds most of the states is −11.46 eV, and the next band begins 2.60 eV above that.", "The rest of the states lies in shells that aren't named, such as most elements' outer s, or in no orbital, as between the atoms. At the conduction-band bottom it is so large that the named shells are a poor description. Most metals' empty p shells aren't projected on, so their neighbours' counts and shares take in part of that weight."]}, "run_times": {"this_property": ["Our DFT code, r²SCAN+rVV10 single point with density of states (14 atoms, 48 k-points, 448-point k-mesh for the density of states): 56 s on 16 vCPUs (Intel Xeon)."]}}